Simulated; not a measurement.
{"material": "MoIr₃ on AlN(0001)", "family": "contacts to nitride semiconductors", "design": {"semiconductor": "AlN", "face": "(0001)", "contact": "MoIr3"}, "name": "MoIr₃ on AlN(0001)", "semiconductor": "AlN", "semiconductor_face": "(0001)", "contact": "MoIr3", "contact_structure": "relaxed from COD 1523680", "contact_space_group": "P6_3/mmc", "spin": "none, so any magnetic order is left out", "terminating_element": null, "segregated_element": null, "method": "Periodic cells of alternating semiconductor and contact, each with two interfaces and its own orientation of the contact, which takes the strain. The learned potential PET-MAD chose each cell's endings and arrangement. Our DFT code then relaxed all but the semiconductor's middle in r²SCAN (PAW, 480 eV). A barrier joins r²SCAN's Fermi level to the bulk's HSE06 band edges through the electrostatic potential in that middle, with spin–orbit coupling in the valence edge. It is the named face's, and the interface energy is the mean of that face's and the opposite one's. The interface energy is against the bulk semiconductor and the strained contact, whose strain energy is the learned potential's, at the chemical potentials given, which are in the middle of any range that is left free, and against the pure element for any added atoms. That with no reservoir has each cell at the potentials that favour it least, of those that the two crystals allow. A relaxation has settled once its forces are under 0.12 eV/Å and the next step promises under 0.03 eV, or once they are under 0.35 eV/Å and two steps have gained under 0.03 eV.", "check_against_measurements": {"summary": "This method failed its comparison with measurements on such contacts. Against published electron barriers of 13 contacts on GaN and AlN, it was 1.16 eV off (root mean square), though studies of n-type and p-type layers differ by more than that among themselves. Within one study, the difference between two contacts was 1.00 eV off, which is worse than the 0.42 eV of predicting none. AlGaN₂, BN, most compounds and interface energies are unchecked. That comparison came before the search was made to favour stoichiometric faces, and a rerun of most of its cases was still worse than predicting none. The calculated gaps of GaN and AlN are 3.15 and 5.61 eV, against a measured 3.43 (Liu et al., MRS Proceedings) and 6.02 (Physical Review B 82, 075208, 2010). So these values are this method's, and aren't known to be a real contact's.", "properties": {}}, "notes": ["with one cell, the barrier is that of the arrangement found, and another search could give a different one", "on this polar face the barrier is rough, as the potential's slope in the semiconductor's middle is followed in a straight line to the face", "every interface is clean and at 0 K; the search lets the outer 3 to 4 Å of each crystal mix, which for a reactive metal can take up most or all of the contact, as that may be only 11 Å thick", "the search is short and can miss the lowest arrangement, and the barriers have no image lowering or band bending", "the k-mesh is shifted to leave out the zone's centre, so states at a band's very edge aren't sampled; a negative barrier means that the Fermi level lies in the band, and its size is rough", "VASP supplied the band edges' small steps from the k-mesh to the true extrema, and the spin–orbit shift", "in choosing the cells, any more or less N than a stoichiometric face has was priced at whichever end of the semiconductor's range of chemical potentials favours it least", "the search could add or remove outer atoms, so the element that meets the contact needn't be the one that usually ends this face"], "electron_barrier_eV": 3.24, "hole_barrier_eV": 2.36, "hse06_band_gap_eV": 5.61, "interface_energy_J_per_m2": 2.59, "interface_energy_with_no_reservoir_J_per_m2": 2.59, "values_are": "means over the cells", "cells_without_a_result": 0, "barrier_standard_error_eV": 0.27, "barrier_standard_error_is": "from the 0.27 eV by which such a contact's cells usually scatter", "chemical_potentials_against_the_elements_eV": {"Al": -1.63, "N": -1.63, "Mo": -0.72, "Ir": -0.24}, "cells": [{"contact_face": "(0001)", "contact_strains_percent": [-2.2, -2.2], "area_angstrom2": 25.1, "formula": "Al27Ir18Mo6N27", "electron_barrier_eV": 3.24, "hole_barrier_eV": 2.36, "interface_energy_J_per_m2": 2.59, "rough_electron_barrier_at_the_opposite_face_eV": 2.42, "k_mesh": [6, 6, 1], "largest_force_eV_per_angstrom": 0.092, "relaxation_settled": true, "thickest_mixed_layer_angstrom": 0.0, "contact_atoms": 24, "contact_atoms_over_3.6_angstrom_from_the_semiconductors": 16, "structure_from_the_learned_potential": {"lattice_angstrom": [[0.0, 5.38, 0.0], [-4.659, -2.69, 0.0], [1.549, -0.906, 36.101]], "species": ["Mo", "Ir", "Ir", "Ir", "Ir", "Ir", "Ir", "Mo", "N", "N", "N", "Al", "Al", "Al", "N", "N", "N", "Al", "Al", "Al", "N", "N", "N", "Al", "Al", "Al", "N", "N", "N", "Al", "Al", "Al", "N", "N", "N", "Al", "Al", "Al", "N", "N", "N", "Al", "Al", "Al", "N", "N", "N", "Al", "Al", "Al", "N", "N", "N", "Al", "Al", "Al", "N", "N", "N", "Al", "Al", "Al", "Ir", "Ir", "Ir", "Mo", "Ir", "Ir", "Ir", "Mo", "Ir", "Mo", "Ir", "Ir", "Mo", "Ir", "Ir", "Ir"], "cartesian_positions_angstrom": [[-4.659, 0.892, -14.489], [-2.293, -0.486, -14.462], [-4.65, -1.752, -14.463], [-2.373, 2.222, -14.462], [-3.115, 0.806, -12.331], [-0.847, 2.289, -12.329], [-0.698, 4.963, -12.329], [-3.105, 3.581, -11.921], [-4.602, 2.712, -10.257], [-1.604, 2.722, -10.257], [-3.112, -0.065, -10.254], [-0.051, 1.816, -9.664], [-3.104, 1.732, -9.662], [-1.504, -0.87, -9.663], [-3.105, 1.783, -7.787], [-0.009, 1.796, -7.787], [-1.545, -0.892, -7.787], [-1.557, 2.691, -7.164], [-3.107, -0.006, -7.165], [-4.655, -2.689, -7.164], [-3.106, -0.003, -5.283], [0.001, -0.001, -5.283], [-1.555, 2.69, -5.283], [-0.001, 1.792, -4.671], [-1.553, 4.482, -4.671], [-3.106, 1.791, -4.671], [0.0, 1.793, -2.781], [-1.553, 4.483, -2.781], [-3.106, 1.793, -2.781], [-3.106, 0.0, -2.193], [0.0, 0.0, -2.193], [-1.553, 2.69, -2.193], [-3.106, 0.0, -0.294], [0.0, 0.0, -0.294], [-1.553, 2.69, -0.294], [0.0, 1.793, 0.294], [-1.553, 4.483, 0.294], [-3.106, 1.793, 0.294], [0.0, 1.793, 2.193], [-1.553, 4.483, 2.193], [-3.106, 1.793, 2.193], [-3.106, 0.0, 2.781], [0.0, 0.0, 2.781], [-1.553, 2.69, 2.781], [-3.106, 0.0, 4.676], [0.0, 0.0, 4.686], [-1.553, 2.69, 4.689], [0.006, 1.795, 5.268], [-1.558, 4.488, 5.268], [-3.108, 1.788, 5.268], [-1.562, -0.886, 7.176], [-4.646, -0.892, 7.176], [-3.109, 1.782, 7.176], [-1.553, 2.692, 7.728], [-4.658, 2.692, 7.744], [-3.106, 0.001, 7.786], [-1.553, 2.692, 9.604], [-4.659, -2.688, 9.64], [-3.107, 0.0, 9.772], [-1.519, 4.448, 10.294], [-0.05, 1.785, 10.293], [-3.09, 1.841, 10.293], [-0.786, 4.014, 12.736], [-0.773, 1.34, 12.737], [-3.098, 2.664, 12.74], [-3.105, -0.014, 12.766], [-1.557, -0.021, 14.946], [-3.886, -1.358, 14.947], [-3.879, 1.328, 14.948], [-1.553, 2.673, 14.919], [-0.774, 4.018, 17.173], [-3.106, -0.016, 17.198], [-0.778, 1.325, 17.174], [-3.112, 2.678, 17.174], [-1.555, 2.674, 19.408], [-3.881, 1.341, 19.405], [-1.546, -0.026, 19.407], [-3.898, -1.366, 19.406]]}, "structure_relaxed_in_r2scan": {"lattice_angstrom": [[0.0, 5.38, 0.0], [-4.659, -2.69, 0.0], [1.54, -0.92, 36.031]], "species": ["Mo", "Ir", "Ir", "Ir", "Ir", "Ir", "Ir", "Mo", "N", "N", "N", "Al", "Al", "Al", "N", "N", "N", "Al", "Al", "Al", "N", "N", "N", "Al", "Al", "Al", "N", "N", "N", "Al", "Al", "Al", "N", "N", "N", "Al", "Al", "Al", "N", "N", "N", "Al", "Al", "Al", "N", "N", "N", "Al", "Al", "Al", "N", "N", "N", "Al", "Al", "Al", "N", "N", "N", "Al", "Al", "Al", "Ir", "Ir", "Ir", "Mo", "Ir", "Ir", "Ir", "Mo", "Ir", "Mo", "Ir", "Ir", "Mo", "Ir", "Ir", "Ir"], "cartesian_positions_angstrom": [[-4.649, 0.905, -14.425], [-2.294, -0.457, -14.407], [-4.642, -1.754, -14.399], [-2.357, 2.233, -14.402], [-3.105, 0.818, -12.278], [-0.835, 2.293, -12.278], [-0.694, 4.966, -12.279], [-3.097, 3.591, -12.162], [-4.638, 2.693, -10.214], [-1.567, 2.706, -10.219], [-3.111, -0.02, -10.217], [-0.023, 1.805, -9.66], [-3.103, 1.767, -9.659], [-1.53, -0.882, -9.66], [-3.104, 1.792, -7.759], [-0.001, 1.793, -7.76], [-1.553, -0.895, -7.759], [-1.553, 2.691, -7.166], [-3.106, -0.001, -7.166], [-4.657, -2.689, -7.166], [-3.106, -0.001, -5.269], [0.001, 0.0, -5.27], [-1.554, 2.691, -5.269], [-0.001, 1.793, -4.678], [-1.552, 4.484, -4.678], [-3.106, 1.792, -4.678], [0.0, 1.793, -2.781], [-1.553, 4.483, -2.781], [-3.106, 1.793, -2.781], [-3.106, 0.0, -2.193], [0.0, 0.0, -2.193], [-1.553, 2.69, -2.193], [-3.106, 0.0, -0.294], [0.0, 0.0, -0.294], [-1.553, 2.69, -0.294], [0.0, 1.793, 0.294], [-1.553, 4.483, 0.294], [-3.106, 1.793, 0.294], [0.0, 1.793, 2.193], [-1.553, 4.483, 2.193], [-3.106, 1.793, 2.193], [-3.106, 0.0, 2.781], [0.0, 0.0, 2.781], [-1.553, 2.69, 2.781], [-3.107, -0.0, 4.668], [0.001, -0.001, 4.682], [-1.553, 2.691, 4.685], [0.007, 1.796, 5.271], [-1.56, 4.49, 5.271], [-3.106, 1.784, 5.271], [-1.565, -0.886, 7.169], [-4.644, -0.89, 7.17], [-3.108, 1.778, 7.17], [-1.553, 2.69, 7.73], [-4.659, 2.69, 7.743], [-3.106, 0.0, 7.805], [-1.552, 2.691, 9.592], [-4.659, -2.691, 9.617], [-3.107, -0.0, 9.785], [-1.504, 4.442, 10.292], [-0.062, 1.77, 10.29], [-3.094, 1.858, 10.29], [-0.808, 4.041, 12.752], [-0.752, 1.354, 12.745], [-3.104, 2.655, 12.748], [-3.112, -0.0, 12.726], [-1.557, -0.006, 14.96], [-3.888, -1.357, 14.95], [-3.886, 1.335, 14.959], [-1.557, 2.679, 14.857], [-0.776, 4.031, 17.17], [-3.108, -0.007, 17.148], [-0.779, 1.324, 17.157], [-3.118, 2.678, 17.156], [-1.562, 2.668, 19.384], [-3.878, 1.337, 19.377], [-1.55, -0.02, 19.378], [-3.896, -1.361, 19.37]]}}], "run_times": ["structure search with the learned potential PET-MAD, 2 runs (78 to 154 atoms): 478 to 924 s each on 16 vCPUs (AMD EPYC).", "r²SCAN relaxation in our DFT code (78 atoms): 170 s on 16 vCPUs (Intel Xeon).", "r²SCAN single point in our DFT code (78 atoms): 340 s on 16 vCPUs (Intel Xeon)."]}